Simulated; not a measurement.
{"formula": "Ga2S3", "space_group": "Cc", "property": "point defect", "of": {"defect": "interstitial Ga"}, "method": {"name": "HSE06 supercell at one k-point, with the atoms held where r²SCAN left them after a search in PBEsol, and corrected for its size", "program": "VASP 6.6.1, with our DFT code for the band gap and the permittivities, and pydefect 0.10.1 for the correction", "known_error": "This sort of defect wasn't checked systematically, but donors' levels deeper than 0.1 eV were 0.3 eV from measured ones on average, and anion vacancies' 0.5 eV."}, "notes": ["Charges from +3 to −3 were calculated, in a supercell of 50 atoms whose images lie 9.7 Å apart. There, at one mean-value k-point, away from Γ, VASP relaxed 18 defect structures with PBEsol, and then, with r²SCAN, the best at each charge that the defect held. A relaxation stops, often at its first step in the second functional, once it is predicted to gain under 4 meV more in the first or 8 meV in the second, and that gain is counted. One that runs out of steps may have up to 50 meV left. The size correction (after Kumagai and Oba) uses a static permittivity of 7.8 to 11.7 by axis.", "Only its likeliest places were calculated, so a lower one may have been missed. Only the nearest neighbours are listed, so longer bonds may be left out.", "The remaining notes are on the crystal's structure and ground state.", "The gap in r²SCAN is typically 20 to 30% too narrow, by our tests."], "caution": "Some of these results are doubtful; see the notes after them.", "values": {"host_band_gap_eV": 2.94, "stable_charges": [3, 1, -1], "further_charges_may_be_stable": true, "transition_levels": [{"charges": "+3/+1", "above_valence_band_eV": 1.45, "below_conduction_band_eV": 1.5}, {"charges": "+1/-1", "above_valence_band_eV": 2.4, "below_conduction_band_eV": 0.55}]}, "structure": {"cell": {"a": 11.254, "b": 6.459, "c": 7.059, "beta": 121.07}, "sites": [["Ga", "4a", 0, 0.0663, 0], ["Ga", "4a", 0.159, 0.4024, 0.4902], ["S", "4a", 0.0304, 0.4128, 0.1076], ["S", "4a", 0.202, 0.0894, 0.6343], ["S", "4a", 0.3631, 0.4129, 0.117]], "relaxed_in": "r²SCAN", "starting_structure": "a measured one from the Crystallography Open Database"}, "ground_state": {"method": "r²SCAN", "program": "our DFT code", "energy_above_hull_meV_per_atom": 0, "magnetic_order": "none"}, "notes_on_the_results": {"notes": ["VASP then ran HSE06 on seven of the defect's structures and on the perfect cell, with the atoms held. Those are the states that were stable in r²SCAN or might become so, and the hybrid hasn't tested any other charge. The valence-band top is the perfect cell's highest level, moved by r²SCAN's step from its k-point to the true top, and the gap of 2.9 eV is HSE06's by our DFT code.", "As the Fermi level rises through the gap, the defect's charge goes from +3 to +1, then −1. (+3/+1) lies 1.45 eV above the valence-band top and 1.50 eV below the conduction-band bottom. It takes more than one electron at once (negative U), and there the charge +2 lies 0.14 eV higher. (+1/−1) lies 2.40 eV above the valence-band top and 0.55 eV below the conduction-band bottom. It takes more than one electron at once, but there the charge 0 lies 0.01 eV higher, so near that a negative U isn't shown.", "Counting from the valence-band top, the study from r²SCAN's energies, in the same gap, has (+3/+1) at 1.39 eV; (+1/0) at 2.25 eV; (0/−1) at 2.37 eV; (−1/−3) at 2.94 eV.", "At a charge of +3, it has 4 S at 2.28 to 2.35 Å. At a charge of +1, it has 3 S at 2.38 to 2.61 Å and 1 Ga at 2.78 Å. At a charge of −1, it has 2 S at 2.36 to 2.41 Å and 2 Ga at 2.38 to 2.45 Å, and 2 S atoms have moved 0.9 to 1.0 Å off their sites.", "HSE06 often makes so wide a gap too narrow, by a few tenths of an eV or, in the widest, by over 2 eV, so levels may lie further from one edge or both than is given, and one just inside the true gap may be missed."]}, "run_times": {"this_property": ["Our DFT code, r²SCAN single point (10 atoms, 48 k-points): 10 s on 4 vCPUs (AMD EPYC).", "Our DFT code, HSE06 single point with band energies (10 atoms, 48 k-points, bands at 3 k-points): 65 s on 16 vCPUs (AMD EPYC).", "Our DFT code, r²SCAN single point with band energies (10 atoms, 100 k-points, bands at 4 k-points): 10 s on 4 vCPUs (AMD EPYC).", "Our DFT code, r²SCAN DFPT Γ-point phonons, permittivity and Born charges with their ground state (10 atoms, 72 k-points, further k-points of its own for the field's response): 42 s on 16 vCPUs (AMD EPYC).", "pydefect, finite-size charge corrections, 28 runs: 2 to 3 s each on 4 vCPUs, summing to 73 s.", "Its runs, timed or not, include those on the perfect crystal, and the semilocal search for the defect's structures."]}}